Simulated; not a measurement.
{"formula": "Ce2Ni5B4", "space_group": "C2/m", "property": "surface energy and work function", "of": {"face": "(0 0 1)", "termination": "half a plane of Ni, with Ce at 0.83 Å beneath it as cut"}, "method": {"name": "r²SCAN on a slab", "program": "dft", "known_error": "In our r²SCAN tests on four faces of Fe and Ni, work functions were 0.25 to 1.0 eV too low, and Fe's mean surface energy matched measurement; other magnets' are untested."}, "notes": ["The slab was started in the crystal's magnetic order, and no other was tried at the face.", "Its f electrons can settle in other orbitals than the crystal's, which isn't checked directly. In our tests that moved a metal's surface energy by about 0.1 J/m², and made an oxide's far too high.", "The surface stress is rough: in our test on one face of a metal, it went from 0.8 to 1.9 N/m with the mesh and the thickness.", "The moments are sizes, for each element's outermost atoms, however deep those lie. Each is within a sphere whose radius is about 0.4 of its atom's shortest bond, so a change in that bond at the face changes the value by that alone.", "The cut leaves half of one plane on each side, and a face that ends in a whole plane can have very different values.", "The cut breaks 28.5 Ce–Ni (3.16 to 3.30 Å), 12.2 Ce–Ce (3.39 to 3.73 Å), 8.1 Ce–B (2.84 Å), 8.1 Ni–Ni (2.50 Å) and 4.1 Ni–B (2.03 Å) bonds per nm², for the two new faces together.", "The slab is bare and stoichiometric. A learned potential (PET-OMat) chose its cut and starting positions, from which r²SCAN relaxed it. A reconstruction may have been missed, and no other thickness was tried.", "The remaining notes are on the crystal's structure and ground state.", "r²SCAN leaves the 4f electron of trivalent Ce at the Fermi level, which can make an insulator a metal. A partly filled 4f shell has several states in r²SCAN, and a calculation can end in one that is up to 0.1 eV per atom above the lowest.", "r²SCAN can give a metal moments that are too large, or that the real one lacks, and can choose the wrong order."], "caution": "Some of these results are doubtful; see the notes after them.", "values": {"surface_energy_J_per_m2": 1.45, "work_function_eV": 2.83, "tensile_surface_stress_averaged_over_directions_N_per_m": 1.9, "outer_atoms_move_out_from_slab_middle_A": {"Ni": -0.16}, "moment_within_spheres_of_topmost_atoms_μB": {"Ce": 0.93}, "their_moment_within_spheres_in_the_crystal_μB": {"Ce": 0.64}}, "structure": {"cell": {"a": 9.653, "b": 5.097, "c": 6.603, "beta": 124.32}, "sites": [["Ce", "4i", 0.268, 0, 0.8472], ["Ni", "2a", 0, 0, 0], ["Ni", "8j", 0.0789, 0.2552, 0.374], ["B", "4i", 0.2217, 0, 0.334], ["B", "4i", 0.4037, 0, 0.3571]], "relaxed_in": "r²SCAN", "starting_structure": "a calculated one from the Materials Project", "slab": {"atoms": 44, "thickness_A": 10.9, "surface_cell": {"a": 5.1, "b": 9.65, "gamma": 90.0}}}, "ground_state": {"method": "r²SCAN", "program": "dft", "energy_above_hull_meV_per_atom": 14, "magnetic_order": "antiferromagnetic"}, "notes_on_the_results": {"notes": ["Those differ slightly, which adds to the error of any difference between the runs, and can by itself fail a check.", "Another cut of this face, which the learned potential puts about as low or lower, wasn't calculated to the end or failed a check."]}, "run_times": {"this_property": ["The learned potential PET-OMat, first guess at the structure, which DFT may not use (22 atoms): 9 s on 4 vCPUs (AMD EPYC).", "The learned potential PET-OMat, screening and relaxations of candidate slabs, 4 runs: from 69 s (at most 96 atoms, 1 face) to 5.8 min (at most 96 atoms, 12 faces) on 16 vCPUs (AMD EPYC), summing to 9.8 min.", "r²SCAN relaxation in a fixed cell, with its SCF unconverged, 3 runs (32 k-points, spin-polarised, cell with vacuum): from 34 min (44 atoms) to 92 min (66 atoms) on 16 vCPUs (AMD EPYC), summing to 3.1 h.", "r²SCAN relaxation in a fixed cell (44 atoms, 32 k-points, spin-polarised, cell with vacuum, 7 steps): 2.5 h on 32 vCPUs (AMD EPYC).", "r²SCAN single point, with its SCF unconverged (44 atoms, 66 k-points, spin-polarised, cell with vacuum): 67 min on 16 vCPUs (AMD EPYC).", "r²SCAN single point (44 atoms, 66 k-points, spin-polarised, cell with vacuum): 4.1 h on 32 vCPUs (Intel Xeon).", "r²SCAN single point, 4 runs (spin-polarised): from 1.8 min (22 atoms, 792 k-points) to 11 min (66 atoms, 54 k-points, cell with vacuum) on 16 vCPUs (AMD EPYC), summing to 20 min.", "r²SCAN relaxation in a fixed cell, 2 runs (spin-polarised, cell with vacuum): 3.9 min (44 atoms, 32 k-points, 5 steps) and 7.7 min (66 atoms, 24 k-points, 6 steps) on 16 vCPUs (AMD EPYC).", "r²SCAN relaxation in a fixed cell, out of memory (66 atoms, 32 k-points, spin-polarised, cell with vacuum): 5 s on 32 vCPUs (AMD EPYC).", "Together these used 287 vCPU-hours.", "These runs were for 4 cuts of its faces together."]}}